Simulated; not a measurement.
{"formula": "CaReO4I", "space_group": "C2/m", "property": "refractive index and optical absorption", "method": {"name": "r²SCAN+rVV10 by independent particles, moved to HSE06's gap, without excitons, local fields, phonons or spin–orbit coupling", "program": "dft", "known_error": "In our tests on 54 crystals with direct gaps over 1.2 eV, it missed the refractive index measured below the gap by 3% on average, while Abbe numbers were about a quarter too high, and absorption near the edge was often only half the measured."}, "notes": ["If p, d or f levels of Re and I form a band edge, spin–orbit coupling mixes them, which can brighten a weak or forbidden transition, though not one that parity forbids.", "The onsets share the error of HSE06's gap. In our tests on 25 oxides of early transition metals to which it gave 2 to 4 eV, HSE06 missed the measured gap, mostly an edge of absorption, by 0.4 eV on average, and was usually too wide.", "The remaining notes are on the crystal's structure and ground state.", "The gap in r²SCAN+rVV10 is typically 20 to 30% too narrow, by our tests.", "With spin–orbit coupling a gap in r²SCAN+rVV10 is usually too narrow, so it needn't be nearer the real one than the gap without."], "caution": "Some of these results are doubtful; see the notes after them.", "structure": {"cell": {"a": 10.669, "b": 7.21, "c": 9.999, "beta": 117.41}, "sites": [["Ca", "4i", 0.198, 0, 0.2103], ["Re", "4i", 0.3813, 0, 0.6681], ["O", "4i", 0.2815, 0, 0.4745], ["O", "4i", 0.4413, 0, 0.2854], ["O", "8j", 0.1585, 0.3061, 0.2582], ["I", "4i", 0.1242, 0, 0.8757]], "relaxed_in": "r²SCAN+rVV10", "starting_structure": "a calculated one from the Alexandria database"}, "values": {"refractive_index_at_long_wavelengths": 1.87, "electronic_permittivity": 3.48, "refractive_index_at_589_nm": 1.95, "refractive_index_at_589_nm_by_polarisation": {"at 54° from a": 1.94, "at 27° from c": 1.95, "along b": 1.96}, "birefringence_at_long_wavelengths": 0.015, "birefringence_at_589_nm": 0.021, "abbe_number": 9.9, "onset_of_direct_absorption_at_1_per_μm_eV": 2.79, "onset_above_band_gap_eV": 0.12, "onset_of_direct_absorption_at_10_per_μm_eV": 3.14, "direct_absorption_at_589_nm_per_μm": 0, "efficiency_of_an_ideal_solar_cell_0.5_μm_thick_by_direct_absorption_percent": 6.8}, "ground_state": {"method": "r²SCAN+rVV10", "program": "dft", "energy_above_hull_meV_per_atom": 13, "magnetic_order": "none"}, "notes_on_the_results": {"notes": ["Every transition is moved up by 0.65 eV, which makes the least direct gap 2.78 eV, as in HSE06. The band gap in HSE06 is 2.67 eV, and without phonons nothing is absorbed between the two.", "The transition across r²SCAN+rVV10's least direct gap, at Γ, is weak: its Kane energy 2|p|²/m is 0.16 eV, as a mean over polarisations. The first transition at that point whose mean Kane energy is 1 eV or more lies 2.67 eV higher.", "The polarisations' onsets lie close together: their spread, from where one reaches 1 per μm to where all do, is 0.06 eV.", "Up to 10 eV, the mean ε₂, smoothed by 0.1 eV, has 5 peaks, of which the lowest in energy and the most prominent are 1.3 at 3.3 eV, 6.6 at 6.0 eV, 4.1 at 6.6 eV and 4.4 at 7.8 eV.", "Sunlight (AM1.5G) offers 4.3 mA/cm² above the band gap of 2.67 eV, of which a film 500 nm thick on a mirror, with no reflection at its front, absorbs 3.1 by direct transitions. With only the radiative loss of a perfect absorber with that gap, a film's efficiency would be 6.8%.", "Spin–orbit coupling, which is left out, narrows the least direct gap by 0.21 eV, and may move the onsets by as much. The Abbe number would be lower, with the edge so near to blue light."]}, "run_times": {"this_property": ["HSE06 single point with band energies (14 atoms, 45 k-points, bands at 6 k-points): 32 s on 16 vCPUs (Intel Xeon).", "r²SCAN+rVV10 single point with independent-particle optics (14 atoms, 63 k-points, 149 bands, k·p interpolation between the k-points): 2.3 min on 4 vCPUs (Intel Xeon).", "r²SCAN+rVV10 single point with independent-particle optics (14 atoms, 63 k-points, 1 k-point for the optics, 45 empty bands): 72 s on 4 vCPUs (Intel Xeon).", "Together these used 23 vCPU-minutes."]}}